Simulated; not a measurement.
{"formula": "Sc2Mg2Au3", "space_group": "R-3m", "property": "Bader charges", "method": {"name": "r²SCAN, with Bader's analysis of the density", "program": "our DFT code", "known_error": "In our tests on over 100 crystals, our DFT code's and VASP's mean charges of an element differed by 0.01 e in the median, and by about 0.3 e at most, in perchlorates, where our DFT code's match a calculation with all the electrons."}, "notes": ["Sites are numbered by element in the order of the structure's list, and are given only where an element's atoms differ by 0.05 e or more.", "A Bader charge is not an oxidation state: in a salt it's usually smaller, and in an alloy it also counts how the atoms share the space.", "Our own script averages the atoms' charges, and gives any maximum of the density on a bond between two like atoms of a non-metal or metalloid to those atoms.", "Electrons between the atoms, as in an electride, count as an atom's unless the density has a maximum there.", "The values leave out spin–orbit coupling."], "values": {"mean_charges_e": {"Sc": 1.62, "Mg": 1.56, "Au": -2.12}, "charges_of_unlike_sites_e": {"Au1": -1.99, "Au2": -2.18}, "mean_basin_volumes_Å3": {"Sc": 12.3, "Mg": 6.5, "Au": 35.2}}, "structure": {"cell": {"a": 4.604, "c": 23.401}, "sites": [["Sc", "6c", 0, 0, 0.1232], ["Mg", "6c", 0, 0, 0.3718], ["Au", "3a", 0, 0, 0], ["Au", "6c", 0, 0, 0.2434]], "relaxed_in": "r²SCAN", "starting_structure": "a calculated one from the Alexandria database"}, "ground_state": {"method": "r²SCAN", "program": "our DFT code", "energy_above_hull_meV_per_atom": 94, "magnetic_order": "none"}, "run_times": {"this_property": ["Our DFT code, r²SCAN single point with Bader charges (7 atoms, 784 k-points): 30 s on 4 vCPUs (Intel Xeon)."]}}